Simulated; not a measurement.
{"formula": "Mg2IrH7", "space_group": "R-3m", "property": "effective masses", "method": {"name": "r²SCAN without spin–orbit coupling or phonons, as the bare bands' conductivity masses, averaged over each edge's carriers at 300 K", "program": "The DFT code and BoltzTraP2 26.3.1", "known_error": "We have no test on the edges of a gap that may lie between d levels, whose masses depend strongly on the functional."}, "notes": ["A carrier's mass is the harmonic mean over directions.", "The distance to the next band is the least at one k-point, among the states within 0.1 eV of the edge.", "Spin–orbit coupling on its heavy atoms can change the masses markedly.", "Coordinates of k are in the reciprocal axes of the conventional cell.", "The remaining notes are on the crystal's structure and ground state.", "The gap in r²SCAN is typically 20 to 30% too narrow, by our tests."], "caution": "Some of these results are doubtful; see the notes after them.", "values": {"electron_mass_mₑ": 0.62, "electron_masses_by_direction_mₑ": {"in the ab plane": 0.49, "along c": 1.2}, "electron_density_of_states_mass_mₑ": 1.5, "effective_density_of_conduction_states_at_300_K_per_cm3": 4.6e+19, "conduction_bottom_at": "zone-boundary point k = (0.5, 0, 0.5)", "distance_to_the_next_conduction_band_eV": 1.87, "hole_mass_mₑ": 2.1, "hole_masses_by_direction_mₑ": {"in the ab plane": 2.5, "along c": 1.6}, "hole_density_of_states_mass_mₑ": 6.9, "effective_density_of_valence_states_at_300_K_per_cm3": 4.5e+20, "valence_top_at": "near k = (0.15, 0.16, 1.5)", "distance_to_the_next_valence_band_eV": 0.21}, "structure": {"cell": {"a": 4.584, "c": 16.666}, "sites": [["Mg", "6c", 0, 0, 0.3933], ["Ir", "3a", 0, 0, 0], ["H", "3b", 0, 0, 0.5], ["H", "18h", 0.1645, 0.8355, 0.9392]], "relaxed_in": "r²SCAN", "starting_structure": "a calculated one from the Alexandria database"}, "ground_state": {"method": "r²SCAN", "program": "dft", "energy_above_hull_meV_per_atom": 3, "magnetic_order": "none"}, "notes_on_the_results": {"notes": ["With spin–orbit coupling the valence top is at Γ, so the holes' masses may differ from these."]}, "run_times": {"this_property": ["r²SCAN single point with band energies, 2 runs (10 atoms, 108 k-points): 3 s (bands at 1 k-point) and 4 s (bands at 72 k-points) on 4 vCPUs (Intel Xeon).", "r²SCAN single point with band energies, 4 runs (10 atoms, 108 k-points): from 3 s (bands at 255 k-points) to 8 s (bands at 320 k-points) on 16 vCPUs (Intel Xeon), summing to 23 s.", "BoltzTraP2, band interpolation and Boltzmann transport (10 atoms, 4 bands, 560 irreducible k-points): 8 s on 4 vCPUs (Intel Xeon).", "Together these used 7.1 vCPU-minutes."]}}